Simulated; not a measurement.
{"formula": "K3Na(SO4)2", "space_group": "P-3m1", "property": "refractive index and optical absorption", "method": {"name": "r²SCAN by independent particles, moved to HSE06's gap, without excitons, local fields, phonons or spin–orbit coupling", "program": "dft", "known_error": "In our tests on 54 crystals with direct gaps over 1.2 eV, it missed the refractive index measured below the gap by 3% on average, while Abbe numbers were about a quarter too high, and absorption near the edge was often only half the measured."}, "notes": ["The onsets share the error of HSE06's gap. In our tests on 19 crystals other than halides to which it gave over 6 eV, HSE06 missed the measured gap, mostly an edge of absorption, by 0.65 eV on average, and was usually too narrow.", "The remaining notes are on the crystal's structure and ground state.", "The gap in r²SCAN is typically 20 to 30% too narrow, by our tests."], "structure": {"cell": {"a": 5.661, "c": 7.289}, "sites": [["K", "1a", 0, 0, 0], ["K", "2d", "1/3", "2/3", 0.3257], ["Na", "1b", 0, 0, 0.5], ["S", "2d", "1/3", "2/3", 0.7682], ["O", "2d", "1/3", "2/3", 0.9689], ["O", "6i", 0.191, 0.809, 0.6961]], "relaxed_in": "r²SCAN", "starting_structure": "a measured one from the Crystallography Open Database"}, "values": {"refractive_index_at_long_wavelengths": 1.54, "electronic_permittivity": 2.37, "refractive_index_at_589_nm": 1.55, "refractive_index_at_589_nm_by_polarisation": {"across c": 1.55, "along c": 1.56}, "birefringence_at_long_wavelengths": 0.011, "birefringence_at_589_nm": 0.012, "abbe_number": 86, "onset_of_direct_absorption_at_1_per_μm_eV": 9.0, "onset_above_band_gap_eV": 1.54, "onset_of_direct_absorption_at_10_per_μm_eV": 9.58, "direct_absorption_at_589_nm_per_μm": 0, "efficiency_of_an_ideal_solar_cell_0.5_μm_thick_by_direct_absorption_percent": 0.0}, "measured": ["The measured refractive index is 1.499, for light polarised along c, on a powder (Swanson et al., NBS Monograph 25, Section 6, 1968).", "The measured refractive index is 1.494, for light polarised in the basal plane, on a powder (Swanson et al., NBS Monograph 25, Section 6, 1968).", "An index that is measured with visible or near-infrared light lies above its long-wavelength limit, and the more so the nearer the light is to the gap.", "Measured: refractive index 1.491 (glaserite, at 589 nm, in the basal plane).", "Measured: refractive index 1.4993 (glaserite, single crystal, at 589 nm, along c).", "Measured: refractive index 1.487 (aphthitalite, at 589 nm, in the basal plane).", "Measured: refractive index 1.493 (glaserite, at 589 nm, in the basal plane).", "Measured: refractive index 1.498 (aphthitalite, at 589 nm, along c).", "Measured: refractive index 1.491 (glaserite, at 589 nm, in the basal plane, 298 K).", "Measured: refractive index 1.4996 (glaserite, single crystal, at 589 nm, along c).", "Measured: size of the birefringence 0.006 (glaserite)."], "ground_state": {"method": "r²SCAN", "program": "dft", "energy_above_hull_meV_per_atom": 0, "magnetic_order": "none"}, "notes_on_the_results": {"notes": ["Every transition is moved up by 1.10 eV, which makes the least direct gap 7.57 eV, as in HSE06. The band gap in HSE06 is 7.46 eV, and without phonons nothing is absorbed between the two.", "The transition across r²SCAN's least direct gap, at Γ, is weak: its Kane energy 2|p|²/m is 0.01 eV, as a mean over polarisations (0.02 across c and 0.00 along c). That is summed over the 3 transitions within about 0.03 eV of the lowest. The first transition at that point whose mean Kane energy is 1 eV or more lies 1.69 eV higher.", "Direct absorption that is under 1 per μm, but can still matter in a thick piece, begins at the least direct gap of 7.57 eV.", "Some polarisation reaches 1 per μm at 8.96 eV, and at 9.10 eV all of them do, a spread of 0.14 eV. By axis, it is first reached at 8.96 eV across c and 9.10 eV along c.", "Up to 15 eV, the mean ε₂, smoothed, has peaks of 2.6 at 10.6 eV and 2.9 at 12.7 eV."]}, "run_times": {"this_property": ["HSE06 single point with band energies (14 atoms, 36 k-points, bands at 4 k-points): 21 s on 16 vCPUs (AMD EPYC).", "r²SCAN single point with independent-particle optics, 2 runs (14 atoms, 100 k-points): 8 s (1 k-point for the optics, 30 empty bands) and 4.3 min (47 empty bands) on 4 vCPUs (AMD EPYC).", "Together these used 23 vCPU-minutes."]}}